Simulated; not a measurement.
{"formula": "Cs3Sc2NpSe6", "space_group": "C2/m", "property": "band gap", "method": {"name": "HSE06, without phonons or spin–orbit coupling", "program": "dft", "known_error": "We have no test on such magnets, and in our tests on four magnetic dioxides of actinides HSE06 missed the measured gap by 0.3 eV on average."}, "notes": ["Whether the gap is direct is judged in the zone of the magnetic cell, which is twice as large as the crystal's primitive cell and folds its bands.", "Spin–orbit coupling, which is left out, splits a partly filled f shell, and may change this gap markedly.", "The remaining notes are on the crystal's structure and ground state.", "A partly filled 5f shell has several states in r²SCAN, and a calculation can end in one that is up to 0.1 eV per atom above the lowest, with another gap and another ranking of the magnetic orders.", "The ground state's moments on neptunium are the spins alone, without the orbital moments that spin–orbit coupling brings. The real moments on neptunium, and their order, may be quite different, or they may vanish.", "r²SCAN puts the filled 5f levels of neptunium too high and the empty ones too low, so the real gap may be much wider than r²SCAN's.", "r²SCAN+rVV10 can choose the wrong magnetic order, or give one to a crystal that really has none."], "caution": "The crystal's structure or ground state is in some doubt; see the notes after the results.", "structure": {"cell": {"a": 7.146, "b": 12.371, "c": 8.607, "beta": 106.05}, "sites": [["Cs", "2a", 0, 0, 0], ["Cs", "4g", 0, 0.3373, 0], ["Sc", "4h", 0, 0.1668, 0.5], ["Np", "2d", 0, 0.5, 0.5], ["Se", "4i", 0.2084, 0, 0.6804], ["Se", "8j", 0.2369, 0.3242, 0.6824]], "relaxed_in": "r²SCAN+rVV10", "starting_structure": "a calculated one from the Alexandria database"}, "values": {"band_gap_eV": 1.71, "gap_type": "indirect", "least_direct_gap_eV": 1.77, "band_gap_with_spin_orbit_eV": null}, "ground_state": {"method": "r²SCAN+rVV10", "program": "dft", "energy_above_hull_meV_per_atom": 14, "band_gap_eV": 0.81, "band_gap_with_spin_orbit_eV": 0.61, "magnetic_order": "antiferromagnetic"}, "notes_on_the_results": {"notes": ["HSE06 with spin–orbit coupling isn't set up here for magnets. The change that the coupling makes in r²SCAN+rVV10 would leave a gap of 1.51 eV, but what it does to this partly filled shell there needn't hold in HSE06.", "The remaining notes are on the crystal's structure and ground state.", "The ground state's band edges weren't searched for again with spin–orbit coupling, so its gap with that may be too wide."]}, "run_times": {"this_property": ["HSE06 single point with band energies, 2 runs (24 atoms, 12 k-points, bands at 6 k-points, spin-polarised): 42 to 83 min each on 32 vCPUs (Intel Xeon).", "PBEsol+U single point, with its SCF unconverged (24 atoms, 4 k-points, spin-polarised): 14 min on 4 vCPUs (Intel Xeon).", "PBEsol+U single point, 2 runs (24 atoms, 4 k-points, spin-polarised): 24 s to 6.5 min each on 4 vCPUs (Intel Xeon).", "PBEsol+U search for the lowest filling of the orbitals (24 atoms, 4 k-points, spin-polarised, light settings): 4.9 min on 4 vCPUs (Intel Xeon).", "Together these used 68 vCPU-hours."]}}